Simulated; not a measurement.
{"formula": "Pt5PbSi", "space_group": "P4/mmm", "property": "relaxed structure and formation energy", "method": {"name": "r²SCAN", "program": "dft", "known_error": "On alloys and other crystals with few anions or none in our tests, it missed measured formation enthalpies by 0.05 eV per atom and volumes by 1.5% on average. Its competing phases and elements may have used one too. Put on one zero, their energies agreed within 0.13 meV per atom in nine of ten, but about one magnetic run in fifty ended in another state."}, "notes": ["A learned potential took the relaxation's first steps, and DFT finished it. No distortion of lower symmetry was looked for, except any that an order of spins or orbitals brings, so the crystal may be unstable against one.", "The values with spin–orbit coupling rest on a further run, with no atom moved. All the others leave it out. In our tests on four compounds of Pb, formation energies lay 0.12 eV per atom below measured enthalpies on average without the coupling, and 0.03 below with it.", "The hull is built from a list of measured and predicted phases of these elements, in the same method. Most of those were relaxed by a learned potential and then loosely by DFT, which in a few left the potential's cell as it was.", "In our tests the cohesive energies of 22 transition metals missed by 0.4 eV per atom on average, and a compound carries its elements' errors in proportion.", "Without spin–orbit coupling, which lowers free atoms of Tl, Pb, Bi and Po, the cohesive energy is too high.", "The states at the Fermi level are averaged over about 0.1 eV.", "A label such as Pt1 counts that element's sites, in the structure's order.", "The formation energy is relative to fcc Pt, fcc Pb and diamond Si.", "Our list of phases has no other structure of this formula, so none was compared."], "values": {"formation_energy_eV_per_atom": -0.417, "energy_above_hull_meV_per_atom": 16, "cohesive_energy_eV_per_atom": 5.54, "band_gap_eV": 0.0, "states_at_fermi_level_per_eV_per_atom": 0.16, "unenhanced_sommerfeld_coefficient_mJ_per_K2_per_mol_of_atoms": 0.38, "density_g_per_cm3": 17.46, "volume_Å3_per_atom": 16.45, "magnetic_order": "none", "formation_energy_with_spin_orbit_eV_per_atom": -0.35, "band_gap_with_spin_orbit_eV": 0.0, "states_at_fermi_level_with_spin_orbit_per_eV_per_atom": 0.17, "dimensions_of_bonding": 3, "is_polar": false, "nearest_neighbours_Å": {"Pt–Si": 2.45, "Pt–Pb": 2.82}, "neighbours": {"Pt1": "4 Pb at 2.82 Å and 8 Pt at 2.96 Å [cuboctahedron]", "Pt2": "2 Si at 2.45 Å (109° apart), 7 Pt (4 at 2.82, 1 at 2.84 and 2 at 2.96 Å) and 2 Pb at 2.96 Å", "Pb": "12 Pt (4 at 2.82 and 8 at 2.96 Å) [cuboctahedron]", "Si": "8 Pt at 2.45 Å [cube]"}, "shortest_distances_of_other_pairs_Å": {"Pb–Pb": 3.99, "Si–Si": 3.99}, "lowest_mixture_of_other_formulas": [{"formula": "Pt5Si2", "space_group": "I4/m", "share_of_atoms": 0.5, "formation_energy_eV_per_atom": -0.69, "structure_is_from": "our own calculations"}, {"formula": "Pt16Pb7", "space_group": "I-42m", "share_of_atoms": 0.469, "formation_energy_eV_per_atom": -0.188, "structure_is_by_analogy": true}, {"formula": "Pt", "share_of_atoms": 0.031}], "energy_above_that_mixture_meV_per_atom": 16}, "structure": {"cell": {"a": 3.994, "c": 7.219}, "sites": [["Pt", "1a", 0, 0, 0], ["Pt", "4i", 0, 0.5, 0.3033], ["Pb", "1c", 0.5, 0.5, 0], ["Si", "1b", 0, 0, 0.5]], "relaxed_in": "r²SCAN", "before_relaxation": {"source": "a calculated one from the Materials Project", "space_group": "P4/mmm", "cell": {"a": 4.001, "c": 7.213}, "sites": [["Pt", "1a", 0, 0, 0], ["Pt", "4i", 0, 0.5, 0.3029], ["Pb", "1c", 0.5, 0.5, 0], ["Si", "1b", 0, 0, 0.5]]}}, "notes_on_the_results": {"notes": ["The relaxed crystal is itself among the listed phases, one from the Materials Project, and the Materials Project or the COD lists a sample in its space group.", "No lower state came from starting with parallel spins.", "Its electrons could fill whole bands, but these overlap the next by at least 1.41 eV."]}, "run_times": {"relaxation_and_ground_state": ["r²SCAN single point, 5 runs (7 atoms): from 6 s (72 k-points, spin-polarised) to 11 s (810 k-points) on 4 vCPUs, summing to 40 s.", "r²SCAN relaxation (7 atoms, 405 k-points, 5 steps): 12 s on 4 vCPUs (AMD EPYC).", "r²SCAN single point with band energies (7 atoms, 384 k-points, bands at 175 k-points): 14 s on 4 vCPUs (AMD EPYC).", "r²SCAN single point with density of states (7 atoms, 216 k-points, 1,728-point k-mesh for the density of states): 25 s on 4 vCPUs (Intel Xeon).", "r²SCAN+SOC single point with density of states (7 atoms, 216 k-points, 1,728-point k-mesh for the density of states): 18 s on 16 vCPUs (AMD EPYC).", "Together these used 11 vCPU-minutes."]}}